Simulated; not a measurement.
{"formula": "ZnTe6O13", "space_group": "R-3", "property": "lattice thermal conductivity", "of": {"temperature_K": 600}, "method": {"name": "the phonons' Boltzmann equation with three-phonon, four-phonon and isotope scattering, and wave-like tunnelling between branches, on forces from r²SCAN", "program": "The DFT code, phono3py 4.13 and FourPhonon 1.3, with our own scripts for the force constants", "known_error": "In our tests near 300 K, some in PBEsol, crystals that were too anharmonic for this method or had imaginary modes came out at 0.3 to 4 times the measured value."}, "notes": ["An element's sites are numbered in the order in which the structure lists them.", "Wavevectors q are in the reciprocal axes of the conventional cell.", "The values leave out spin–orbit coupling.", "The remaining notes are on the crystal's structure and ground state.", "The gap in r²SCAN is typically 20 to 30% too narrow, by our tests."], "caution": "Some of these results are doubtful; see the notes after them.", "structure": {"cell": {"a": 10.197, "c": 19.157}, "sites": [["Zn", "6c", 0, 0, 0.2419], ["Te", "18f", 0.0624, 0.2329, 0.9088], ["Te", "18f", 0.0826, 0.2377, 0.4041], ["O", "6c", 0, 0, 0.4124], ["O", "18f", -0.0009, 0.7478, 0.4476], ["O", "18f", 0.0521, 0.1946, 0.813], ["O", "18f", 0.0548, 0.183, 0.0704], ["O", "18f", 0.0894, 0.8854, 0.3072]], "relaxed_in": "r²SCAN", "starting_structure": "a measured one from the Crystallography Open Database"}, "values": {"conductivity_W_per_m_K": null}, "ground_state": {"method": "r²SCAN", "program": "dft", "energy_above_hull_meV_per_atom": 8, "magnetic_order": "none"}, "notes_on_the_results": {"notes": ["The conductivity isn't settled, since at 600 K the calculated widths of its phonons are on average 9.4% of their frequencies, and we trust this perturbation theory only up to 8%. The fitted force constants give no imaginary phonon.", "The solution itself came to 1.05 W/(m K), as a mean over directions. That and the figures below may be far off, and count as no values. In our tests, crystals that were too anharmonic mostly came out at 0.4 to 0.9 times their measured conductivities, but CuI at 4 times. The force constants were fitted to the forces in 48 randomly displaced supercells, with Born charges found by perturbation theory with r²SCAN.", "By direction, the solution came to 1.14 W/(m K) in the plane of a and b, and 0.86 along c.", "The heat capacity is 2.69 MJ/(m³ K). In displacements as large as classical thermal motion's, the cubic forces are 20% of the harmonic ones. The strongest bonds set that figure, which says little of a loosely held atom. Over all the modes, most of which carry little heat, the phonons' widths are on average 9.4% of their frequencies. Four-phonon collisions make 21% of the scattering of those that carry the heat.", "Half of the heat is carried by phonons below 33 cm⁻¹, and nine tenths below 267, in a spectrum that reaches 786 and whose widest gap runs from 509 to 560. Half is carried by free paths of over 6.9 nm, in modes that hold 0.34% of the heat capacity. Half is carried by phonons that are faster than 2.3 km/s, and half by those that live longer than 2.9 ps. These medians follow whichever modes still carry the heat, so more scattering can raise them.", "By frequency, in steps of 50 cm⁻¹ from zero, the shares of the heat are 73, 10, 3, 2, 1, 2, 3 and 1%, with 5% above 400. By branch, counted from the lowest at each wavevector, the first 6 carry 20, 32, 21, 2, 1 and 1%, and the other 114 together 23%.", "These are the 8 modes with the largest shares of the heat on this mesh of 225 wavevectors, each with its number of equivalent wavevectors, its frequency, speed and lifetime, and their joint share: branch 2 at q = (1/5, 0, 0), ×6, 20 cm⁻¹, 2.5 km/s, 14 ps, 8.6%; branch 3 at q = (1/5, 0, 0), ×6, 30 cm⁻¹, 3.6 km/s, 4.4 ps, 5.9%; branch 2 at q = (0, 1/5, 1/3), ×6, 25 cm⁻¹, 2.7 km/s, 8.9 ps, 5.2%; branch 2 at q = (1/5, 0, 1/3), ×6, 24 cm⁻¹, 2.8 km/s, 7.7 ps, 4.8%; branch 3 at q = (0, 0, 1/3), ×2, 24 cm⁻¹, 4.1 km/s, 11 ps, 4.8%; branch 1 at q = (0, 1/5, 1/3), ×6, 22 cm⁻¹, 2.3 km/s, 7.3 ps, 3.3%; branch 3 at q = (0, 1/5, 1/3), ×6, 33 cm⁻¹, 3.5 km/s, 3.0 ps, 3.0%; branch 1 at q = (1/5, 0, 1/3), ×6, 20 cm⁻¹, 2.4 km/s, 5.5 ps, 2.6%. The modes nearest Γ also stand for the longer waves that the mesh misses, so their shares, and those of the lowest frequencies, depend on the mesh. The four-phonon rates are sampled at random, so the lifetime and share of a mode that is scattered mostly that way can be far off.", "It would be 10% higher without four-phonon scattering, the same with one isotope of each element, and the same by relaxation times. Tunnelling between modes gives 65% of it, or 0.68 W/(m K), which is left out of the shares of the heat above. Our own correction for the longest sound waves, which phono3py's mesh samples poorly, gives 6% of the conductivity. In grains of 100 nm, whose walls scatter every phonon, it is 1.00 W/(m K), or 95% as much. That includes 0.68 W/(m K) of tunnelling, which was calculated again with the walls' scattering added to the modes' widths. Of the heat in those grains, tunnelling aside, half is carried below 33 cm⁻¹ and nine tenths below 300, and the lowest three branches carry 70%. With tunnelling, the conductivity within such a grain is 1.10 W/(m K) along a, 1.10 along b and 0.81 along c. Tunnelling isn't calculated again for the mean values without four-phonon scattering and with one isotope of each element, but is held at 0.68 W/(m K).", "By the fitted force constants, the lowest optical mode at Γ is 52 cm⁻¹, moving the atoms mostly perpendicular to c, with 86% of its kinetic energy on Te (48% on Te2 and 39% on Te1) and 13% on O; and the lowest mode of the waves that double the cell, at q = (0, 0, 3/2), is 35 cm⁻¹, moving the atoms mostly perpendicular to c, with 75% of its kinetic energy on Te (44% on Te1 and 31% on Te2) and 16% on O. Under 40 cm⁻¹ the fit can be off by tens of cm⁻¹, and can hide a weak instability. A mode can be low because its atoms are heavy, so these shares needn't show which atom is held most loosely.", "At 600 K its phonons are strongly damped. Heat then also shifts their frequencies, which is left out, and can change the value by a third or more.", "A separate calculation of its harmonic spectrum, by frozen waves, found no imaginary mode at its own wavevectors."]}, "run_times": {"this_property": ["Drawing of randomly displaced supercells: 3 s on 4 vCPUs (Intel Xeon).", "r²SCAN single point, 52 runs: from 12 s (160 atoms, 2 k-points) to 53 s (200 atoms, 4 k-points) on 16 vCPUs (AMD EPYC), summing to 21 min.", "r²SCAN DFPT permittivity and Born charges with their ground state (40 atoms, 3×3×3 k-mesh, further k-points of its own for the field's response): 30 s on 16 vCPUs (AMD EPYC).", "phono3py and FourPhonon, phonon Boltzmann transport with three-phonon scattering and randomly sampled four-phonon processes, after a fit of force constants to given forces (40 atoms, 225 three-phonon q-points): 15 min on 16 vCPUs (AMD EPYC).", "Together these used 9.6 vCPU-hours."]}}